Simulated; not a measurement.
{"formula": "HgCl", "space_group": "I4/mmm", "property": "the gap in a hybrid whose share of exact exchange follows the crystal's screening", "method": {"name": "a dielectric-dependent hybrid, starting from the crystal as relaxed in r²SCAN+rVV10", "program": "dft", "run_in": "DD-r²SCANH with spin–orbit coupling", "in_general": "DD-r²SCANH is r²SCAN with a share 1/ε∞ of exact exchange at every range. Elements beyond Ni bring spin–orbit coupling, except beside some lanthanides. Zero-point motion, narrowing wide gaps by up to 1 eV, is omitted. Allowing for both, over 39 solids (Riemelmoser et al., 2026, Nat. Commun. 17, 8323) its mean error was 0.1 eV for gaps under 4.5 eV and 0.4 above. HSE06 rivals it only below 2 eV. The DFT code gives the permittivity and the levels, and our own scripts find the band edges among them.", "caveats": ["This hybrid has no fitted number, but its authors chose r²SCAN as its base by agreement with measured band gaps, and this crystal may have been among those compared."]}, "caution": "Some of these results are doubtful; see the notes after them.", "structure": {"cell": {"a": 4.411, "c": 11.014}, "sites": [["Hg", "4e", 0, 0, 0.1161], ["Cl", "4e", 0, 0, 0.3389]], "relaxed_in": "r²SCAN+rVV10", "starting_structure": "a measured one from the Crystallography Open Database"}, "values": {"band_gap_by_DD-r²SCANH_in_eV": 3.96, "excess_of_the_least_direct_gap_over_the_band_gap_by_DD-r²SCANH_in_eV": 0.66, "electronic_permittivity_by_r²SCAN": 4.88}, "notes_on_the_results": {"notes": ["The DFT code calculated the crystal as relaxed in r²SCAN+rVV10, with no atom moved, in the dielectric-dependent hybrid DD-r²SCANH, which here is r²SCAN with 20.5% exact exchange at every range.", "That share is the inverse of the electronic permittivity, which by perturbation theory in r²SCAN is 4.88, the mean of the principal values 3.99, 3.99 and 6.67. One share is a rough description of screening that differs so much by direction.", "Band gap in DD-r²SCANH, with spin–orbit coupling: 3.96 eV, indirect, from the zone-boundary point k = (0.5, 0, 0.5) to a point near k = (0, 0, 0.67). The least direct gap is 4.62 eV, at a point near k = (0, 0, 0.85). Without the coupling the band gap is 3.95 eV. Here k is in the reciprocal axes of the conventional cell."]}, "run_times": {"this_calculation": ["r²SCAN DFPT permittivity and Born charges with their ground state (4 atoms, 75 k-points, 144-point k-mesh for the field's response in a reduced basis): 5.2 min on 4 vCPUs (Intel Xeon).", "r²SCAN-based global hybrid single point with band energies (4 atoms, 75 k-points, bands at 5 k-points): 13 s on 16 vCPUs (AMD EPYC).", "r²SCAN+SOC single point with band energies (4 atoms, 75 k-points, with a search for the band edges over many further k-points): 29 s on 16 vCPUs (Intel Xeon).", "r²SCAN-based global hybrid+SOC single point with band energies (4 atoms, 75 k-points, bands at 2 k-points): 42 s on 16 vCPUs (Intel Xeon).", "Together these used 43 vCPU-minutes."]}}